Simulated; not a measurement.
{"material": "amorphous Si₀.₉Ge₀.₁O₂ on InGaAs₂", "family": "amorphous insulators on silicon, germanium and other cubic channels", "design": {"channel": "InGaAs2", "host": "Si", "guest": "Ge", "share": 0.1, "nitrogen": 0}, "what": "one cell of amorphous Si₀.₉Ge₀.₁O₂", "formula": "Ge4O78Si35", "method": "Quenched from the melt with the learned potential PET-MAD, which also gave the vibrations, and relaxed with its cell in r²SCAN (our DFT code). The gap with vibrations is from one snapshot, so its difference from the gap at rest is noisy. A gap is at Γ. It passes over one filled level for every 20 anions, and up to as many empty ones that are spread over fewer than ten atoms. The optical permittivity is from r²SCAN in VASP.", "check_against_measurements": {"summary": "This method failed its check, against internal photoemission from one group on 12 channels and photoemission from seven groups on silicon. Between channels, a change in the insulator's conduction edge over the channel's valence edge was 0.68 eV off (root mean square), where 0.5 was allowed and predicting no change gives 0.70. A change of insulator was 0.69 eV off for electrons, against 0.64, and 0.87 for holes, against 0.92. Without silica, both were about twice as far off as predicting no change. Against internal photoemission, the conduction edges of insulators other than silica lay 0.5 eV too low on silicon, on average, and 0.5 eV too high on germanium. Barriers for holes were 0.7 eV too high on average, and Al₂O₃'s and HfO₂'s on silicon 0.9 to 2.3 eV too high. Nine of the alloy channels weren't compared, SiGe among them. The channel's gap, which the barrier for electrons subtracts, is unchecked, as are the density, the permittivity and the bonds.", "properties": {}}, "caveats": ["By our own rule, a cell is partly crystallised if its cations' strongest Bragg peak is over half a perfect crystal's. Glassy ones have 0.15 to 0.4 of it, and some lie between.", "The hybrid's gaps of these glasses can miss those of real films by about 2 eV either way. Silica's is 9.9 eV against a measured 8.9 (Afanas'ev and Stesmans, 2000)."], "quench_ps": 13.8, "partly_crystallised": false, "density_g_cm3": 2.479, "optical_permittivity_zz": 2.231, "gap_ev": {"r2scan": 5.779, "hse06": 6.983, "dielectric_dependent_pbe0": 9.899, "dielectric_dependent_pbe0_with_vibrations": 9.566}, "cations": {"Ge": {"anions_around": 4.0, "median_bond_angstrom": 1.735}, "Si": {"anions_around": 4.0, "median_bond_angstrom": 1.619}}, "largest_force_left_ev_angstrom": 0.035, "structure_from_learned_potential": {"lattice_angstrom": [[11.907, 0.0, 0.0], [0.0, 11.907, 0.0], [0.0, 0.0, 11.907]], "sites_fractional": [["O", 0.9177, 0.0353, 0.2054], ["Ge", 0.1522, 0.5771, 0.7841], ["O", 0.2773, 0.6814, 0.0109], ["O", 0.2973, 0.0403, 0.9803], ["Si", 0.8901, 0.9005, 0.2179], ["O", 0.5286, 0.3878, 0.8733], ["Si", 0.2293, 0.3023, 0.3273], ["O", 0.2134, 0.4738, 0.0435], ["Si", 0.5479, 0.4812, 0.9678], ["O", 0.2379, 0.2524, 0.0027], ["O", 0.2, 0.8168, 0.1535], ["Si", 0.8287, 0.328, 0.282], ["O", 0.4228, 0.9148, 0.4934], ["Si", 0.7811, 0.9078, 0.4511], ["O", 0.0271, 0.6713, 0.4783], ["O", 0.5239, 0.8031, 0.3259], ["Si", 0.3008, 0.5529, 0.9789], ["Si", 0.0048, 0.0472, 0.8093], ["O", 0.0997, 0.1127, 0.8886], ["Si", 0.4275, 0.3451, 0.4771], ["O", 0.2779, 0.5375, 0.8469], ["O", 0.5123, 0.9342, 0.6845], ["O", 0.427, 0.6251, 0.4086], ["O", 0.1541, 0.9713, 0.3045], ["O", 0.5789, 0.5877, 0.2558], ["Si", 0.7669, 0.5167, 0.6402], ["O", 0.5101, 0.1804, 0.8929], ["O", 0.0714, 0.9385, 0.7643], ["Si", 0.9525, 0.3353, 0.9266], ["O", 0.8492, 0.5801, 0.5541], ["O", 0.4603, 0.7559, 0.854], ["Si", 0.6632, 0.2855, 0.5882], ["O", 0.5137, 0.0522, 0.0665], ["O", 0.0266, 0.5742, 0.8583], ["O", 0.854, 0.9952, 0.5249], ["O", 0.3763, 0.2693, 0.7518], ["O", 0.3566, 0.2466, 0.5344], ["Si", 0.8767, 0.1194, 0.5755], ["Si", 0.3762, 0.5927, 0.5293], ["O", 0.2336, 0.1678, 0.3214], ["O", 0.5924, 0.2629, 0.702], ["O", 0.7508, 0.4355, 0.2514], ["Si", 0.003, 0.3065, 0.4655], ["Si", 0.8928, 0.5622, 0.8758], ["O", 0.1871, 0.7569, 0.3573], ["Ge", 0.6008, 0.7184, 0.8749], ["Si", 0.8391, 0.147, 0.1951], ["O", 0.7522, 0.387, 0.6063], ["O", 0.1294, 0.3291, 0.4178], ["O", 0.5908, 0.7534, 0.5224], ["O", 0.0001, 0.829, 0.2525], ["O", 0.3267, 0.8781, 0.7185], ["Si", 0.0881, 0.3517, 0.6911], ["O", 0.7994, 0.902, 0.3169], ["O", 0.8643, 0.2324, 0.9164], ["Si", 0.3906, 0.9565, 0.6206], ["Si", 0.5425, 0.8574, 0.4503], ["O", 0.9097, 0.3644, 0.3844], ["O", 0.7614, 0.1158, 0.0881], ["O", 0.7527, 0.1811, 0.5743], ["O", 0.8192, 0.5438, 0.7626], ["Si", 0.9124, 0.6991, 0.5475], ["Si", 0.1542, 0.7209, 0.4825], ["O", 0.8548, 0.6725, 0.9461], ["Si", 0.389, 0.9954, 0.0746], ["Si", 0.2152, 0.0684, 0.2334], ["O", 0.3251, 0.0738, 0.6402], ["O", 0.4779, 0.9629, 0.8875], ["O", 0.6205, 0.4525, 0.0793], ["O", 0.3846, 0.6857, 0.2022], ["O", 0.751, 0.6305, 0.1337], ["O", 0.3562, 0.3523, 0.3569], ["O", 0.1482, 0.8336, 0.5607], ["O", 0.8399, 0.8364, 0.108], ["Si", 0.554, 0.0628, 0.9365], ["Si", 0.5022, 0.2772, 0.8018], ["O", 0.6166, 0.5777, 0.9022], ["O", 0.1764, 0.2478, 0.6706], ["O", 0.3979, 0.86, 0.07], ["O", 0.6485, 0.9423, 0.4583], ["O", 0.0427, 0.3336, 0.0273], ["Si", 0.7814, 0.7301, 0.0454], ["O", 0.1486, 0.4733, 0.6821], ["Si", 0.6757, 0.5263, 0.1808], ["Ge", 0.0835, 0.8149, 0.6922], ["O", 0.6823, 0.0506, 0.8937], ["Si", 0.1338, 0.8431, 0.2677], ["O", 0.8241, 0.7853, 0.492], ["Si", 0.3166, 0.7609, 0.112], ["O", 0.1414, 0.0974, 0.1198], ["O", 0.4276, 0.5222, 0.0124], ["O", 0.9033, 0.2694, 0.1796], ["O", 0.9514, 0.7517, 0.6687], ["Si", 0.5769, 0.6788, 0.6322], ["O", 0.3999, 0.4601, 0.5441], ["O", 0.6715, 0.7864, 0.9829], ["Si", 0.1697, 0.3498, 0.0714], ["O", 0.1707, 0.7183, 0.7575], ["O", 0.876, 0.4467, 0.9458], ["O", 0.9642, 0.1766, 0.4862], ["O", 0.5642, 0.3138, 0.4908], ["Si", 0.3061, 0.2088, 0.6525], ["O", 0.7657, 0.2023, 0.301], ["O", 0.6391, 0.5598, 0.624], ["Ge", 0.8066, 0.1021, 0.9496], ["O", 0.6413, 0.7424, 0.7358], ["O", 0.9412, 0.1084, 0.7003], ["Si", 0.4817, 0.6754, 0.2961], ["O", 0.3397, 0.0298, 0.1959], ["O", 0.2453, 0.6306, 0.5287], ["O", 0.4417, 0.6537, 0.6337], ["Si", 0.1904, 0.1237, 0.9927], ["O", 0.9076, 0.0092, 0.8989], ["O", 0.9971, 0.3576, 0.5908], ["Si", 0.4433, 0.8759, 0.7922], ["O", 0.1856, 0.3439, 0.2059], ["O", 0.0225, 0.3383, 0.8088]]}, "structure_after_r2scan": {"lattice_angstrom": [[11.392, 0.264, -0.54], [0.264, 12.038, -0.511], [-0.54, -0.511, 12.367]], "sites_fractional": [["O", 0.8919, 0.0351, 0.2282], ["Ge", 0.1417, 0.5873, 0.7943], ["O", 0.3119, 0.6563, 0.0165], ["O", 0.29, 0.0303, 0.9824], ["Si", 0.8714, 0.9024, 0.2172], ["O", 0.5877, 0.3491, 0.9013], ["Si", 0.2065, 0.3022, 0.3282], ["O", 0.202, 0.4694, 0.0551], ["Si", 0.5484, 0.462, 0.9695], ["O", 0.2211, 0.2432, 0.0263], ["O", 0.2053, 0.7936, 0.1505], ["Si", 0.8405, 0.3335, 0.2726], ["O", 0.4271, 0.9376, 0.5143], ["Si", 0.7894, 0.8972, 0.4477], ["O", 0.017, 0.6589, 0.4538], ["O", 0.5255, 0.7983, 0.3623], ["Si", 0.2968, 0.5238, 0.9889], ["Si", 0.0065, 0.0449, 0.7866], ["O", 0.0883, 0.1092, 0.8873], ["Si", 0.418, 0.3376, 0.4862], ["O", 0.2559, 0.5128, 0.8609], ["O", 0.5147, 0.9407, 0.7129], ["O", 0.4473, 0.607, 0.4005], ["O", 0.1625, 0.9638, 0.2885], ["O", 0.6182, 0.6015, 0.2707], ["Si", 0.7687, 0.5183, 0.6302], ["O", 0.5008, 0.1552, 0.8676], ["O", 0.0718, 0.928, 0.7549], ["Si", 0.9357, 0.3533, 0.9148], ["O", 0.8534, 0.5638, 0.5463], ["O", 0.4207, 0.762, 0.8385], ["Si", 0.6698, 0.2739, 0.5986], ["O", 0.5053, 0.0679, 0.0716], ["O", 0.0227, 0.6111, 0.873], ["O", 0.8796, 0.9833, 0.5142], ["O", 0.4046, 0.3036, 0.7521], ["O", 0.3309, 0.2676, 0.5461], ["Si", 0.8964, 0.1124, 0.5596], ["Si", 0.3843, 0.5888, 0.5093], ["O", 0.2068, 0.169, 0.3105], ["O", 0.6198, 0.2396, 0.7108], ["O", 0.7963, 0.4534, 0.2327], ["Si", 0.9906, 0.2981, 0.4667], ["Si", 0.8849, 0.5852, 0.8722], ["O", 0.1742, 0.7576, 0.35], ["Ge", 0.555, 0.6972, 0.8799], ["Si", 0.8748, 0.155, 0.1801], ["O", 0.7427, 0.3872, 0.6207], ["O", 0.11, 0.3337, 0.4177], ["O", 0.6011, 0.7866, 0.5668], ["O", 0.9942, 0.8301, 0.2231], ["O", 0.3143, 0.9096, 0.7152], ["Si", 0.0752, 0.3625, 0.6997], ["O", 0.7986, 0.883, 0.3182], ["O", 0.8388, 0.2573, 0.8879], ["Si", 0.3954, 0.9779, 0.6377], ["Si", 0.5483, 0.8694, 0.4783], ["O", 0.872, 0.3505, 0.4024], ["O", 0.8958, 0.1311, 0.0549], ["O", 0.7673, 0.1769, 0.5648], ["O", 0.8223, 0.562, 0.7508], ["Si", 0.9122, 0.6813, 0.5347], ["Si", 0.1467, 0.7099, 0.4616], ["O", 0.8275, 0.6893, 0.9434], ["Si", 0.3896, 0.9934, 0.0792], ["Si", 0.2082, 0.0626, 0.2256], ["O", 0.3444, 0.1032, 0.6563], ["O", 0.4925, 0.9471, 0.9085], ["O", 0.6363, 0.4872, 0.076], ["O", 0.4102, 0.6873, 0.2067], ["O", 0.7778, 0.6477, 0.1423], ["O", 0.3431, 0.3378, 0.3665], ["O", 0.1526, 0.8133, 0.556], ["O", 0.8012, 0.8561, 0.1033], ["Si", 0.551, 0.0647, 0.9502], ["Si", 0.5313, 0.2624, 0.8067], ["O", 0.5451, 0.5557, 0.8828], ["O", 0.1825, 0.2693, 0.6975], ["O", 0.4003, 0.8577, 0.0787], ["O", 0.6572, 0.9473, 0.4675], ["O", 0.018, 0.3416, 0.0274], ["Si", 0.7604, 0.7353, 0.0489], ["O", 0.1105, 0.4894, 0.6858], ["Si", 0.706, 0.5478, 0.1821], ["Ge", 0.0995, 0.8033, 0.6826], ["O", 0.6912, 0.0687, 0.9539], ["Si", 0.1337, 0.8357, 0.2534], ["O", 0.8178, 0.7733, 0.4872], ["Si", 0.3337, 0.7521, 0.1143], ["O", 0.1277, 0.0806, 0.1109], ["O", 0.4192, 0.4534, 0.0101], ["O", 0.958, 0.2592, 0.2307], ["O", 0.9673, 0.7321, 0.6538], ["Si", 0.5749, 0.6899, 0.6397], ["O", 0.4154, 0.4637, 0.5399], ["O", 0.622, 0.7496, 0.0039], ["Si", 0.1525, 0.3523, 0.0828], ["O", 0.1885, 0.7135, 0.7606], ["O", 0.8665, 0.473, 0.9314], ["O", 0.9729, 0.1648, 0.4722], ["O", 0.5553, 0.2883, 0.5072], ["Si", 0.3136, 0.2359, 0.6657], ["O", 0.7563, 0.2298, 0.219], ["O", 0.6409, 0.5755, 0.6009], ["Ge", 0.822, 0.1235, 0.9283], ["O", 0.6241, 0.7231, 0.7647], ["O", 0.9726, 0.1134, 0.679], ["Si", 0.5028, 0.6725, 0.3105], ["O", 0.342, 0.0355, 0.1955], ["O", 0.2443, 0.6127, 0.4891], ["O", 0.4346, 0.6697, 0.6137], ["Si", 0.1776, 0.116, 0.9984], ["O", 0.8828, 0.0255, 0.8372], ["O", 0.9853, 0.3421, 0.593], ["Si", 0.4334, 0.8848, 0.7983], ["O", 0.1687, 0.3563, 0.2141], ["O", 0.0136, 0.3547, 0.8112]]}, "run_times": ["r²SCAN and HSE06 on the channel's crystal in our DFT code (8 atoms): 279 s on 16 vCPUs (AMD EPYC).", "melt, quench and vibrations of the glass with PET-MAD, 6 runs (117 atoms): 914 to 1,904 s each on 4 vCPUs (AMD EPYC, Intel Xeon).", "r²SCAN relaxation of the glass in our DFT code, 6 runs (117 atoms): 102 to 720 s each on 16 vCPUs (AMD EPYC, Intel Xeon).", "levels of the glass in our DFT code, once with HSE06 and twice with dielectric-dependent PBE0, 6 runs (117 atoms): 226 to 558 s each on 16 vCPUs (AMD EPYC, Intel Xeon).", "melt and quench of the insulator on the channel with PET-MAD, 10 runs (259 atoms): 670 to 1,836 s each on 16 vCPUs (AMD EPYC, Intel Xeon).", "r²SCAN relaxation of the stack in our DFT code, 10 runs (259 atoms): 249 to 526 s each on 16 vCPUs (AMD EPYC, Intel Xeon)."]}